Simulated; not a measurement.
{"formula": "YbSnTeO6", "space_group": "P312", "property": "Bader charges", "method": {"name": "r²SCAN, with Bader's analysis of the density", "program": "our DFT code", "known_error": "In our tests on over 100 crystals, our DFT code's and VASP's mean charges of an element differed by 0.01 e in the median, and by about 0.3 e at most, in perchlorates, where our DFT code's match a calculation with all the electrons."}, "notes": ["A Bader charge is not an oxidation state: in a salt it's usually smaller, and in an alloy it also counts how the atoms share the space.", "Our own script averages the atoms' charges, and gives any maximum of the density on a bond between two like atoms of a non-metal or metalloid to those atoms.", "The values leave out spin–orbit coupling.", "The remaining notes are on the crystal's structure and ground state.", "r²SCAN binds trivalent Yb too weakly, by about 0.6 eV for each Yb atom beyond its usual error, and divalent YbCl₂ by 0.4, in our tests against measurement. It also puts Yb's filled 4f levels too high, which narrows the gap of a compound of divalent Yb or closes it.", "r²SCAN can give a metal moments that are too large, or that the real one lacks, and can choose the wrong order."], "caution": "Some of these results are doubtful; see the notes after them.", "structure": {"cell": {"a": 5.334, "c": 4.913}, "sites": [["Yb", "1a", 0, 0, 0], ["Sn", "1d", "1/3", "2/3", 0.5], ["Te", "1f", "2/3", "1/3", 0.5], ["O", "6l", 0.3688, 0.0139, 0.7224]], "relaxed_in": "r²SCAN", "starting_structure": "a calculated one from the Alexandria database"}, "values": {"mean_charges_e": null}, "ground_state": {"method": "r²SCAN", "program": "our DFT code", "energy_above_hull_meV_per_atom": 116, "magnetic_order": "antiferromagnetic", "kind_of_order_is_decided_in_this_method": false}, "notes_on_the_results": {"notes": ["A run for this analysis departs from the ground state's: a moment differs by 0.72 μB. So one of the two isn't converged, or they are in different states. For that reason its figures, which follow, don't count as the crystal's values.", "Bader charges, in e, as each element's mean: Yb +1.94, Sn +2.53, Te +3.18 and O −1.28.", "The atoms' regions have mean volumes, in Å³, of: Yb 14.5, Sn 10.2, Te 9.5 and O 14.5.", "The remaining notes are on the crystal's structure and ground state.", "The magnetic order is undecided, since the lowest states are too close to rank with confidence.", "With an open 4f shell on Yb, the crystal may really have a gap: in our tests r²SCAN left none in NaYbS₂, to which HSE06 gave 2.2 eV.", "Spin–orbit coupling takes the ground state's density of states at the Fermi level from 0.45 to 0.55 per eV per atom.", "Spin–orbit coupling takes the ground state's largest spin moment from 0.35 to 0.23 μB."]}, "run_times": {"this_property": ["Our DFT code, r²SCAN single point with Bader charges (18 atoms, 500 k-points, spin-polarised): 99 s on 16 vCPUs (AMD EPYC)."]}}